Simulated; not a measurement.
{"formula": "FrRhF6", "space_group": "R-3", "property": "band gap", "method": {"name": "HSE06, without phonons or spin–orbit coupling", "program": "dft", "known_error": "In our one test on a magnet of a 4d or 5d metal HSE06's gap was about 2 eV wider than the measured one, and in 44 magnetic insulators of 3d metals it missed by 0.7 eV on average."}, "notes": ["Whether the gap is direct is judged in the zone of the magnetic cell, which is twice as large as the crystal's primitive cell and folds its bands.", "Spin–orbit coupling, which is left out, may change this gap.", "The remaining notes are on the crystal's structure and ground state.", "Nearly all the compounds of Fr from which the hull is built are copies of like elements' compounds, so a missing competing phase is likelier than usual.", "The magnetic orders were compared without spin–orbit coupling, which is strong on Rh, and can change which is lowest.", "r²SCAN can choose the wrong magnetic order, or give one to a crystal that really has none."], "values": {"band_gap_eV": 2.06, "gap_type": "direct", "least_direct_gap_eV": 2.06, "band_gap_with_spin_orbit_eV": null}, "structure": {"cell": {"a": 7.91, "c": 8.081}, "sites": [["Fr", "3a", 0, 0, 0], ["Rh", "3b", 0, 0, 0.5], ["F", "18f", 0.0422, 0.2114, 0.6325]], "relaxed_in": "r²SCAN", "starting_structure": "a guess, made by putting other elements into another crystal's structure, with its cell estimated from like compounds, by learned potentials and a fit to DFT's volumes"}, "ground_state": {"method": "r²SCAN", "program": "dft", "energy_above_hull_meV_per_atom": 0, "band_gap_eV": 0.4, "band_gap_with_spin_orbit_eV": 0.32, "magnetic_order": "antiferromagnetic"}, "notes_on_the_results": {"notes": ["HSE06 with spin–orbit coupling isn't set up here for magnets. The change that the coupling makes in r²SCAN would leave a gap of 1.98 eV, but what it does to this partly filled shell there needn't hold in HSE06."]}, "run_times": {"this_property": ["HSE06 single point with band energies (16 atoms, 3×3×3 k-mesh, bands at 3 k-points, spin-polarised): 24 s on 32 vCPUs (AMD EPYC)."]}}